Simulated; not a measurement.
{"formula": "Sc4FeIn3", "space_group": "P4/mmm", "property": "magnetic ground state among collinear orders", "method": {"name": "r²SCAN", "program": "dft", "known_error": "On metals of V to Ni other than oxides and halides in our tests, it told rightly whether a magnet has a net moment or is an antiferromagnet in 82 of 96, made strong magnets' net moments 14% too large on average, and gave moments to 13 of 22 that have no magnetic order. Its competing phases and elements may have used any of our builds. Put on one zero, their energies agreed within 0.13 meV per atom in nine of ten, but about one magnetic run in fifty ended in another state."}, "notes": ["The moments are spins alone, and a site's is that within a sphere whose radius is about 0.4 of its atom's shortest bond.", "A label such as Sc1 counts that element's sites, in the structure's order.", "r²SCAN puts the magnetic metals Cr, Fe and Co too low in energy beside many of their compounds, so one that has been made can seem unstable, most of all where that element is among its competing phases.", "Plain r²SCAN's moments in the antiferromagnetic metals that we tested were about right where the measured ones are large, but 1 to 2 μB too high where those are about 2 μB or less. Plain r²SCAN also gives moments, small or large, to many metals that have no magnetic order."], "caution": "Some of these results are doubtful; see the notes after them.", "structure": {"cell": {"a": 3.276, "c": 15.566}, "sites": [["Sc", "2g", 0, 0, 0.0977], ["Sc", "2g", 0, 0, 0.3654], ["Fe", "1c", 0.5, 0.5, 0], ["In", "1d", 0.5, 0.5, 0.5], ["In", "2h", 0.5, 0.5, 0.2321]], "relaxed_in": "r²SCAN", "starting_structure": "a calculated one from the Alexandria database"}, "values": {"magnetic_order": "antiferromagnetic", "kind_of_order_is_decided_in_this_method": true, "net_moment_μB_per_formula_unit": 0.0, "site_moments_μB": {"Sc1": [0.3, -0.3], "Sc2": [0.32, -0.32], "Fe": [2.31, -2.31]}, "list_of_orders": [{"order": "the ground state's order (spins opposed in none of the Fe–Fe pairs at 3.27 Å and all at 15.66 Å)", "energy_meV_per_magnetic_atom": -7.4}, {"order": "spins opposed in none of the Fe–Fe pairs at 3.27 Å and half at 15.66 Å", "energy_meV_per_magnetic_atom": -3.3}, {"order": "parallel spins", "energy_meV_per_magnetic_atom": 0}, {"order": "spins opposed in 1/4 of the Fe–Fe pairs at 3.27 Å and none at 15.66 Å", "energy_meV_per_magnetic_atom": 91}, {"order": "spins opposed in all of the Fe–Fe pairs at 3.27 Å and all at 15.66 Å (1.5 μB on Fe)", "energy_meV_per_magnetic_atom": 143}]}, "ground_state": {"method": "r²SCAN", "program": "dft", "energy_above_hull_meV_per_atom": 42}, "notes_on_the_results": {"notes": ["By their coarse meshes of k-points, the list's energies can be several meV off.", "Spins are parallel out to 14.65 Å, and opposed in all of the Fe–Fe pairs at 15.57 Å and in all at 15.91 Å. The spins form alternating (001) layers, 15.6 Å apart.", "This is the lowest state found from 15 collinear starts. The list's distances and energies, per Fe, are from rougher runs with fewer k-points, on the structure relaxed from parallel spins. With the two compared states relaxed and with the full k-points, this state lies 10.7 meV per Fe below parallel spins. The list leaves out further states, from +128 up."]}}